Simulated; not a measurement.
{"film": "amorphous InGaZnO₄ (cooled at 3 K/ps)", "defect": "one H in an oxygen vacancy", "method": "Plane-wave PAW DFT in VASP 6.6.1, with the potentials In_d, Ga_d_GW, Zn, O and H, at 450 eV, in a periodic amorphous cell of about 72 metal atoms, made self-consistent at the one k-point (¼, ¼, ¼). Each run begins with a rough one in PBEsol, which in a charged cell gives a BRMIX warning, as it starts from neutral atoms. Every run is a single point at a structure that r²SCAN relaxed in our DFT code, in a cell that a learned potential had quenched. A defect's structure is a minimum from a search about one site. It needn't be the lowest there, nor its charge the stable one. The cell has one defect for about 100 O, and a uniform background cancels any charge. Its O are matched to the perfect film's by the least movement, which also names any vacant site, and a distance from the defect is from the nearest of that site and its H. r²SCAN and LAK are meta-GGAs, and HSE06 is a screened hybrid. A shift is a core electron's binding energy, as XPS sees it, less its element's mean in the perfect cell. An initial-state shift has no hole, and is that of the depth of r²SCAN's 1s level, for the metals too. A shift with the hole comes from the cost in total energy of taking an electron from one atom's O 1s, In 3d, Ga 2p or Zn 2p shell and out of the cell, while the valence electrons relax, without spin, and the atoms and the other core electrons are held. That cost less the 1s level's depth is set against its mean over eight O, or two atoms of that metal, drawn at random from the perfect cell, and the difference is added to the initial-state shift. A defect's cell is aligned with the perfect one on the levels of the half of the atoms that lie furthest from the defect. The atoms described are any hydroxyl's O, the nearest metal to any H on metal and, where electrons are trapped, the nearby metal or pair of metals whose spheres gain most s electrons in r²SCAN. Beside an H, those must also match the metals that hold the electrons in our DFT code. If that leaves no O or no metal, the most changed one is added, which is that within 4 Å whose 1s level the defect moves most, up or down. In, Ga and Zn count as bonded to O within 2.65, 2.35 and 2.5 Å, and to H within 2.45, 2.2 and 2.25, and H to O within 1.3.", "film's_making": "The film is modelled by 8 cubic, periodic and stoichiometric cells of 168 atoms, with no surface and no hydrogen of their own. A learned potential cooled each from a melt, at 3 K/ps from 1,900 to 700 K, at no pressure. r²SCAN relaxed the cells to zero pressure, though a cube keeps a shear stress of about 1 GPa, and aged them: it put a vacancy (neutral, and +2) or a proton at each O, or a hydride beside each metal atom, relaxed, undid that and relaxed again, and kept any form that was over 0.04 eV lower with no O–O or metal–metal bond. A wider search can still find lower ones. A sputtered or ALD film isn't made so, and its structure may differ.", "known_errors": "An initial-state shift can have the wrong sign beside a defect: in our first 450 or so defects, r²SCAN's hole added 0.4 to 1.0 eV at a hydroxyl, and took 0.3 to 1.0 eV from a metal with trapped electrons, 0.2 ± 0.1 from a hydride's metal and 0.1 ± 0.2 from an O beside a vacancy. Beside a charged defect that was alone, with no free carriers, the shifts would be roughly 0.2 eV higher for each positive charge and lower for each negative one, which can be 100% of them, and that isn't added. The few drawn atoms leave the zero of the shifts with a hole unsure by about 0.04 eV, or 8% of a shift of 0.5 eV. In five defects' cells, a cutoff of 600 eV or four k-points moved r²SCAN's shifts by at most 0.01 eV, or 2% of their mean size. Between gases, such shifts were within about 5% of those of PySCF with all electrons, though each metal had only two or three gases. No larger cell was tried, and no second code has repeated a film.", "lab_check": "Against hydroxyls' measured O 1s shifts in eight crystalline hydroxides and oxyhydroxides, r²SCAN's were 14% (0.16 eV) off on average, mostly too small, which passes our bar of 25%. LAK's and HSE06's were 12% off. In amorphous InGaZnO₄, ZnGa₂O₄ and ZnAl₂O₄, seven separations of O 1s from a metal's line, less the same in that metal's own oxide, were 92% (0.23 eV) off in r²SCAN, which misses that bar, though the sources themselves scatter by 0.1 to 0.3 eV. The shifts of metal–metal bonds in GaSe and InSe had the right sign and were 33% too small, but are too few for a test. No shift at a vacancy or a hydride was checked.", "series": "XPS shifts: single H atoms in oxygen vacancies in amorphous InGaZnO₄ (cooled at 3 K/ps)", "cell": {"name": "cell 6, site 91", "atoms_with_no_defect": "In24 Ga24 Zn24 O96", "side_Å": 12.9, "film's_density_g/cm³": 5.88}, "charge": "+1", "hydrogen_is": "H on metal", "metals_about_the_vacant_site_in_the_perfect_film": "InGaZn", "atoms_within_4_Å_of_the_defect_or_described_below,_by_their_numbers_in_this_cell,_xyz_in_Å": "the vacant site: 0.51 -0.19 0.22; H 167: 0.00 0.00 0.00; Zn 71: 0.74 -0.25 -1.56; In 19: -0.44 0.69 1.70; Ga 24: 1.56 -2.13 1.48; O 133: 2.52 0.38 -1.34; O 110: 0.29 -1.21 2.78; O 94: 0.07 -2.91 0.55; O 120: 2.73 -0.76 1.98; O 83: -2.33 1.72 -0.38; O 131: 1.69 2.47 0.60; O 104: -2.45 0.13 2.15; O 135: 1.61 -1.98 -2.28; O 132: -0.11 0.12 -3.27; Ga 45: 3.13 1.75 -0.33; O 100: 2.80 -2.55 0.05; O 112: -0.88 2.85 1.66; O 111: 0.83 1.40 3.26; Zn 55: -3.24 0.44 -1.47; O 106: -2.57 -1.16 -2.31; In 0: 1.17 -3.63 -1.07; In 9: 3.72 -1.41 -1.64; Zn 48: 2.60 2.18 2.54; Ga 30: 0.47 3.82 0.86", "atoms": [{"line": "O 1s of atom 120", "is": "the most changed O within 4 Å", "neighbours_(and_how_many_O_each_metal_has)": "Ga at 1.86 Å (4 O), Ga at 1.87 Å (5 O), In at 2.17 Å (6 O)", "from_the_defect_Å": 2.9, "in_the_perfect_film": "Ga at 1.83 Å (4 O), Ga at 1.89 Å (5 O), In at 2.13 Å (6 O)", "moved_from_there_Å": 0.16, "initial-state_shift_in_r²SCAN_eV": -0.21, "of_which_the_change_from_the_perfect_film_eV": 0.2, "shift_with_the_hole_eV": {"r²SCAN": -0.09, "LAK": -0.06, "HSE06": -0.08}}, {"line": "Zn 2p of atom 71", "is": "the nearest metal to an H on metal", "neighbours": "O at 1.90, 1.94 and 2.07 Å; H at 1.74 Å; nearest metal Ga at 3.18 Å", "from_the_defect_Å": 1.74, "in_the_perfect_film": "O at 1.90, 1.93, 1.96 and 2.11 Å; nearest metal In at 3.17 Å", "moved_from_there_Å": 0.16, "initial-state_shift_in_r²SCAN_eV": 0.8, "of_which_the_change_from_the_perfect_film_eV": 0.72, "shift_with_the_hole_eV": {"r²SCAN": 0.52, "LAK": 0.5, "HSE06": 0.55}}], "other_atoms_within_4_Å": {"columns": "the atom (and its neighbours), its distance from the defect in Å, its initial-state shift in r²SCAN, and the change in that from the perfect film, in eV", "rows": ["In 19 (4 O and 1 H, was 5 O) 1.88 0.72 0.38", "Ga 24 (5 O) 2.55 0.12 0.24", "O 133 (InGaZn) 2.60 -0.19 -0.01", "O 110 (In3Ga) 2.77 0.21 0.15", "O 94 (InGaZn, was In2GaZn) 2.78 -0.37 0.14", "O 83 (InGaZn) 2.92 0.06 -0.13", "O 131 (Ga2Zn) 2.94 0.08 0.04", "O 104 (In2Zn2) 3.27 0.23 -0.04", "O 135 (In2GaZn) 3.27 0.29 0.14", "O 132 (InGaZn) 3.27 0.52 -0.01", "Ga 45 (4 O) 3.30 0.08 -0.06", "O 100 (In3Ga) 3.30 -0.13 0.08", "O 112 (InGa2) 3.41 0.32 -0.18", "O 111 (In3Zn) 3.45 -0.10 -0.12", "Zn 55 (4 O) 3.59 0.12 -0.07", "O 106 (Ga2Zn) 3.64 0.74 -0.04", "In 0 (5 O) 3.74 -0.47 0.05", "In 9 (6 O) 3.91 -0.15 0.00", "Zn 48 (5 O, was 4 O) 3.92 -0.39 -0.38", "Ga 30 (4 O) 3.95 0.29 -0.03"]}, "initial-state_shifts_in_r²SCAN_of_the_cell's_95_O": {"mean_change_from_the_perfect_film_of_the_13_within_4_Å_eV": 0.02, "greatest_eV": {"here": 1.26, "at_the_same_sites_in_the_perfect_film": 0.91}, "number_over_+0.8_eV": {"here": 2, "at_the_same_sites_in_the_perfect_film": 2}}, "rough_addition_to_the_shifts_beside_the_defect_if_it_were_alone,_with_no_background_or_free_carriers,_as_a_point_charge_in_the_film's_calculated_static_permittivity_eV": 0.2, "mean_seconds_for_one_hole_on_16_vCPUs,_with_the_last_two_starting_from_r²SCAN's_orbitals": {"the start in PBEsol": 276, "r²SCAN": 415, "LAK": 414, "HSE06": 2503}, "run_times": ["r²SCAN ground state, with core levels and field gradients, in VASP, 2 runs (168 atoms): 650 to 799 s each on 16 vCPUs (AMD EPYC, Intel Xeon).", "single points with a core hole in r²SCAN, then LAK, then HSE06, in VASP, 2 runs (168 atoms): 3,552 to 3,666 s each on 16 vCPUs (Intel Xeon).", "LAK ground state, with core levels and field gradients, in VASP (168 atoms): 1,060 s on 16 vCPUs (AMD EPYC).", "HSE06 ground state, with core levels and field gradients, in VASP (168 atoms): 2,818 s on 16 vCPUs (Intel Xeon)."]}